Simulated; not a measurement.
{"formula": "CaRuAl11", "space_group": "C2/m", "property": "relaxed structure and formation energy", "method": {"name": "r²SCAN", "program": "dft", "known_error": "On alloys and other crystals with few anions or none in our tests, it missed measured formation enthalpies by 0.05 eV per atom and volumes by 1.5% on average. Its competing phases and elements may have used any of our builds. Put on one zero, their energies agreed within 0.13 meV per atom in nine of ten, but about one magnetic run in fifty ended in another state."}, "notes": ["A learned potential took the relaxation's first steps, and DFT finished it. No distortion of lower symmetry was looked for, except any that an order of spins or orbitals brings, so the crystal may be unstable against one.", "The hull is built from a list of measured and predicted phases of these elements, in the same method. Most of those were relaxed by a learned potential and then loosely by DFT, which in a few left the potential's cell as it was.", "In our tests the cohesive energies of 22 transition metals missed by 0.4 eV per atom on average, and a compound carries its elements' errors in proportion.", "The states at the Fermi level are averaged over about 0.1 eV.", "A label such as Al1 counts that element's sites, in the structure's order.", "The formation energy is relative to fcc Ca, hcp Ru and fcc Al.", "Our list of phases has no other structure of this formula, so none was compared."], "values": {"formation_energy_eV_per_atom": -0.248, "energy_above_hull_meV_per_atom": 41, "cohesive_energy_eV_per_atom": 3.93, "band_gap_eV": 0.0, "states_at_fermi_level_per_eV_per_atom": 0.38, "unenhanced_sommerfeld_coefficient_mJ_per_K2_per_mol_of_atoms": 0.9, "density_g_per_cm3": 3.33, "volume_Å3_per_atom": 16.8, "magnetic_order": "none", "dimensions_of_bonding": 3, "is_polar": false, "nearest_neighbours_Å": {"Ru–Al": 2.59, "Al–Al": 2.62, "Ca–Al": 3.23}, "neighbours": {"Ca": "18 Al at 3.23 to 3.51 Å and 2 Ru at 3.55 Å", "Ru": "10 Al (4 at 2.59, 2 at 2.62 and 4 at 2.71 Å) and 2 Ca at 3.55 Å [icosahedron]", "Al1": "2 Ru at 2.62 Å, 8 Al (4 at 2.66 and 4 at 2.73 Å) and 2 Ca at 3.51 Å [icosahedron]", "Al2": "10 Al at 2.62 to 2.90 Å and 2 Ca at 3.44 Å [icosahedron]", "Al3": "1 Ru at 2.59 Å, 9 Al at 2.66 to 2.96 Å and 2 Ca at 3.29 and 3.31 Å [distorted icosahedron]", "Al4": "12 Al at 2.68 to 3.27 Å, 1 Ru at 2.71 Å and 1 Ca at 3.23 Å"}, "lowest_mixture_of_other_formulas": [{"formula": "CaRu2Al10", "space_group": "Cmcm", "share_of_atoms": 0.5, "formation_energy_eV_per_atom": -0.494, "structure_is_from": "Alexandria"}, {"formula": "Al", "share_of_atoms": 0.385}, {"formula": "CaAl2", "space_group": "Fd-3m", "share_of_atoms": 0.115, "formation_energy_eV_per_atom": -0.363, "structure_is_from": "the Materials Project"}], "energy_above_that_mixture_meV_per_atom": 41}, "structure": {"cell": {"a": 5.233, "b": 12.739, "c": 7.02, "beta": 111.01}, "sites": [["Ca", "2a", 0, 0, 0], ["Ru", "2d", 0, 0.5, 0.5], ["Al", "2c", 0, 0, 0.5], ["Al", "4e", 0.25, 0.25, 0], ["Al", "8j", 0.1055, 0.3916, 0.2242], ["Al", "8j", 0.187, 0.1732, 0.3603]], "relaxed_in": "r²SCAN", "before_relaxation": {"source": "a calculated one from the Alexandria database", "space_group": "C2/m", "cell": {"a": 5.239, "b": 12.733, "c": 7.143, "beta": 110.01}, "sites": [["Ca", "2a", 0, 0, 0], ["Ru", "2d", 0, 0.5, 0.5], ["Al", "2c", 0, 0, 0.5], ["Al", "4e", 0.25, 0.25, 0], ["Al", "8j", 0.1081, 0.3916, 0.2256], ["Al", "8j", 0.1883, 0.1735, 0.3605]]}}, "notes_on_the_results": {"notes": ["No lower state came from starting with parallel or opposed spins."]}, "run_times": {"relaxation_and_ground_state": ["The learned potential PET-MAD, first guess at the structure, which DFT may not use (13 atoms): 10 s on 4 vCPUs (AMD EPYC).", "r²SCAN single point, 2 runs (13 atoms): 12 s (192 k-points, light settings) and 13 s (48 k-points, spin-polarised) on 4 vCPUs (Intel Xeon).", "r²SCAN single point, 7 runs: from 8 s (13 atoms, 192 k-points, spin-polarised, light settings) to 17 s (26 atoms, 96 k-points, spin-polarised, light settings) on 16 vCPUs (AMD EPYC), summing to 89 s.", "r²SCAN relaxation, 2 runs (13 atoms, 5 steps): 10 s (192 k-points) and 16 s (450 k-points) on 16 vCPUs (AMD EPYC).", "r²SCAN single point with band energies (13 atoms, 240 k-points, bands at 338 k-points): 12 s on 16 vCPUs (AMD EPYC).", "Together these used 36 vCPU-minutes."]}}